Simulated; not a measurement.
{"title": "A matched pair for the selective deposition of W: WF₆, with no inhibitor, on Mo(110) and on SiO₂", "precursor": "WF₆ [tungsten hexafluoride]", "co-reactant": "H₂ [hydrogen]", "series": ["Selective deposition: WF₆ [tungsten hexafluoride], with no inhibitor, on two surfaces. The first is each member in turn, and the second is amorphous SiO₂ with 4.1 OH per nm²", "Selective deposition: each precursor, with no inhibitor, on two surfaces. The first is bare Mo(110), and the second is amorphous SiO₂ with 4.1 OH per nm²"], "method": "Plane-wave PAW DFT, on periodic slabs. Learned potentials quenched any glass and proposed the poses and paths, and r²SCAN+rVV10 refined the lowest, so it gives the structures, bond lengths and charges. The other functionals' energies are single points on those structures, with hybrids only where the slab has a gap. A lower pose or path may exist, and only a few sorts of first reaction were searched.", "known_errors": "Such calculations failed our test of whether they predict a measured selectivity. A kinetic rule, which we fixed beforehand, turned their energies into a call of growth on one surface, on the other, or with no selectivity. It was right for 22 of 50 published cases (44%), where always saying “no selectivity” is right for 25. Of the 25 selective cases it got 6 and had 3 backwards, and it called 9 of the other 25 selective. Where all the functionals agreed it was right for 19 of 38. On 24 further cases it got 11, as does that same guess. This tests the slabs, the energies and that rule together, and says nothing of any one energy's accuracy. The simpler comparisons of rates that are given here weren't tested themselves, and neither they nor the methods' agreement should be read as a forecast of whether or where a film grows. Each surface is one small, ideal patch, which is taken to stay as it is. A rate is that of the most reactive site that was found, however scarce, so a face with few such sites can seem as reactive as one with many. Steps, grain boundaries, dirt, later reactions, the precursor's decomposition in the gas and the growth of nuclei are left out, so a ratio of first steps' rates isn't a film's selectivity. This method's transition states missed our check against measurements: r²SCAN+rVV10 put 18 of 19, mostly of small molecules on silicon and metals, lower against the gas than experiments do, and was off by 0.38 eV on average (76% of their mean size, or 3.7 decades in a rate at 250 °C), and rev-vdW-DF2 by 0.30 eV (59%). A second check judged r²SCAN+rVV10's mean errors by pass marks that we fixed beforehand. Its measurements are mostly of small molecules, and its desorptions mostly of weakly bound ones, near 200 K. The 55 free-energy barriers to desorption from metals were 22% off, mostly too high, which passes, but is no better than guessing one value for all (rev-vdW-DF2 was 30% off, mostly too low, and misses). Without Au and Ag r²SCAN+rVV10's error is 32%, which would miss. The 31 on bare oxides and graphite were 18% off, which passes (rev-vdW-DF2 was 29% off, and misses). The 20 prefactors of desorption were 1.5 decades off, mostly too high, which only just passes, but is no better than guessing one value for all. The 16 free-energy barriers to a first reaction on metals were 26% off, mostly too low, which misses (rev-vdW-DF2 was 26% off, mostly too low, and misses). The 14 free-energy barriers to a layer's decomposition on metals were 51% off, mostly too high, which misses, and is no better than guessing one value for all (rev-vdW-DF2 was 50% off, and misses). The worst was four times too high, in a perfect layer that left its fragments no free site, and 3 more layers gave no value. The 10 chances that a precursor reacts at a collision were 4.2 decades off, too high in 8, which misses, and is no better than guessing one value for all (rev-vdW-DF2 was 4.0 decades off, too high in 8, and misses). About half of those references are our estimates from the dose that saturates a face, whereas the calculation is for its best site. The 12 chances that H₂ or CH₄ reacts at a collision with a metal were 1.6 decades off, too high in 12, which passes (rev-vdW-DF2 was 1.0 decades off, too high in 10, and passes). The 43 full layers' densities were 27% off, which misses. On metals the outcome was right for 42 of 43 molecules that react on heating, and 18 of 27 that leave whole, which misses. Another 5 of its slowest cases hadn't ended. No rate was checked for a precursor of Mo, Ru or Hf, on a native oxide, or for any precursor on a layer. The SiO₂ slab isn't in its lowest form. The values here count from the slab as it was prepared, unless they say otherwise.", "definitions": "Energies are electronic ones, in eV, with no zero-point term. A binding energy, a top and a reaction energy count from the surface and the molecule apart, and are negative where they lie lower. A reaction's top is its highest saddle, or what stands in for one, and its products may lie higher still. Its barrier is that top above the whole molecule's bound state, as it's given. No barrier was searched between that state and the gas or a path's start, so the desorption barrier is taken as the binding's size. A reaction's values are those of the site where its path was followed, and its product may lie lower at another. A table of the fastest reaction's rates takes each method's own fastest at each temperature. A star marks what is bound to the surface, and ·H a molecule or ligand that has taken up a hydrogen.", "rates": {"about": "Rates are by transition-state theory, from each named method's energies on r²SCAN+rVV10's structures, with a value for each temperature. The spread is the range of the methods' logarithms. rev-vdW-DF2 and optB88-vdW are close kin, so their agreement shows little. Gases are ideal, with their translation, rigid rotation, symmetry number and spin. Calculated vibrations are r²SCAN+rVV10's harmonic ones, of the whole molecule and of the surface's light atoms that it engages. A small imaginary one counts as real, and any under 50 cm⁻¹ is raised to that. Estimated vibrations come from a rule of ours, which turns a gas's rigid motions into soft vibrations and is fitted to calculated ones, so their prefactors are only typical ones. On 919 calculated states, most of them outside that fit, it misses the free energy's thermal part by 12% on average (about 13-fold in a rate at 280 °C), and by far more with bulky ligands, so it's shifted to match a like calculated state where there is one. Every site is taken to cover 0.2 nm², to match the calculated one, to ignore its neighbours and to trap each molecule that strikes it while it's empty. Desorption follows from that by detailed balance. “At once” marks a constant over kT/h, about 10¹³ s⁻¹, where this theory fails and no spread is given. A reaction's rate is how fast an unreacted site is converted for good, if that were its only reaction. A product can fall back until its by-product leaves, or until a further step uses it up, which is assumed to take a second. Only the time that a site spends unreacted is counted, so a rate can exceed that step's. An H atom that splits off an arriving molecule on a metal is assumed not to return. The rate includes the wait for a molecule, so it can't exceed the collisions, and methods that all reach that limit may still differ on the barrier. Tunnelling, other conformers and a weakly bound molecule's free gliding are left out, so the spread isn't the whole error. These are single steps on an ideal face, and not rates of growth.", "celsius": [250, 400, 550], "pressures_Pa": {"precursor": 10, "co-reactant": 100}}, "surfaces": {"Mo(110)": {"is": "bare Mo(110)", "work_function_eV": {"r²SCAN+rVV10": 4.74}}, "SiO₂": {"is": "amorphous SiO₂ with 4.1 OH per nm²", "note": "This is one patch of 1.5 nm² of one glass, whose sites differ from each other and from other patches'. It has strained small rings, and hollows about 5 Å deep.", "slab's_band_edges_from_the_vacuum_eV": {"r²SCAN+rVV10": {"highest_filled": -8.15, "lowest_empty": -1.93}, "HSE06-D3(BJ)": {"highest_filled": -9.09, "lowest_empty": -1.75}}}}, "precursor_on_the_clean_surfaces": {"Mo(110)": {"cell": "1.12 nm², 64 atoms before the gas, 3×3 k-points and 570 eV", "doubts": ["Some of these results are doubtful; see the notes after them."], "whole_molecule": {"held_by": "4 bonds between its W and the face's Mo and 7 bonds between its F and the face's Mo", "shortest_distances_Å": {"its W to the face's Mo": 2.49, "its F to the face's Mo": 2.18}, "its_most_stretched_bond": "W–F, by 23%", "bader_charge_of_the_bound_molecule_e": -1.96, "binding_energy_eV": {"r²SCAN+rVV10": -2.85, "rev-vdW-DF2": -2.23, "optB88-vdW": -2.34, "spread": "0.62 eV (22%)"}, "vibrations": "calculated", "desorption": {"log10_prefactor_per_second_at_400_C": 16.2, "log10_rate_constant_per_second": {"r²SCAN+rVV10": [-10.2, -4.2, -0.5], "rev-vdW-DF2": [-4.2, 0.4, 3.3], "optB88-vdW": [-5.2, -0.4, 2.6], "spread": [6.0, 4.6, 3.8]}}}, "fastest_reaction_by_r²SCAN+rVV10_at_400_C": {"equation": "WF₆ → WF₅* + F*", "doubts": ["Some of these results are doubtful; see the notes after them."], "sort": "scission of its W–F bond", "lengths_at_its_top_Å": {"W–F, parting": 2.53}, "bader_charge_of_the_gas's_atoms_at_its_end_e": -2.16, "vibrations": "calculated", "log10_prefactor_per_second_at_400_C": 12.7, "notes_on_the_results": {"doubts": ["By r²SCAN+rVV10 at 400 °C its product mostly falls back, so its rate rests on the assumed further step, and would be higher if that is quicker, as when its parts move apart on the metal or one of them desorbs.", "Another proposed path, which might be lower, came to nothing in DFT.", "One of its bonds parts where no saddle was located, so its saddle is that of another stage."]}}, "notes_on_the_results": {"doubts": ["The bound molecule has a bond far longer than in the gas (W–F, by 23%), so it's only loosely called whole."]}}, "SiO₂": {"cell": "1.45 nm², 101 atoms before the gas, 1×1 k-points and 570 eV", "whole_molecule": {"held_by": "1 hydrogen bond between its F and the face's H", "shortest_distances_Å": {"its F to the face's H": 2.2}, "bader_charge_of_the_bound_molecule_e": -0.03, "binding_energy_eV": {"r²SCAN+rVV10": -0.57, "rev-vdW-DF2": -0.43, "optB88-vdW": -0.65, "HSE06-D3(BJ)": -0.63, "ωB97M-V": -0.55, "spread": "0.22 eV (39%)"}, "vibrations": "calculated", "desorption": {"log10_prefactor_per_second_at_400_C": 15.4, "log10_rate_constant_per_second": {"r²SCAN+rVV10": [11.3, 12.2, 12.8], "rev-vdW-DF2": [12.6, "at once", "at once"], "optB88-vdW": [10.4, 11.6, 12.2], "HSE06-D3(BJ)": [10.6, 11.7, 12.4], "ωB97M-V": [11.5, 12.4, 12.9], "spread": [2.2, null, null]}}}, "fastest_reaction_by_r²SCAN+rVV10_at_400_C": {"equation": "O–H* + WF₆ → O–WF₅* + HF", "sort": "exchange of its F with the face's O–H", "lengths_at_its_top_Å": {"O–H, parting": 1.03, "H–F, forming": 1.39, "W–O, forming": 2.04}, "reaction_energy_with_the_by_product_in_the_gas_eV": {"r²SCAN+rVV10": 0.13, "rev-vdW-DF2": 0.19, "optB88-vdW": 0.09, "HSE06-D3(BJ)": 0.04, "ωB97M-V": 0.08, "spread": "0.15 eV (115%)"}, "the_same_with_the_product_settled_to_a_lower_form_which_the_rates_do_not_use_eV": {"r²SCAN+rVV10": 0.02, "rev-vdW-DF2": 0.12, "optB88-vdW": 0.0, "HSE06-D3(BJ)": -0.03, "ωB97M-V": -0.05, "spread": "0.17 eV"}, "desorption_barrier_of_the_by_product_eV": {"r²SCAN+rVV10": 0.49, "rev-vdW-DF2": 0.43, "optB88-vdW": 0.45, "HSE06-D3(BJ)": 0.42, "ωB97M-V": 0.4, "spread": "0.09 eV (18%)"}, "vibrations": "calculated", "log10_prefactor_per_second_at_400_C": 10.5}, "other_reactions": [{"equation": "WF₆ → WF₅* + F*, opening one of the face's Si–O bonds", "notes_on_the_results": {"doubts": ["At 400 °C its product mostly falls back."]}}]}}, "co_reactant_on_the_clean_surface": {"Mo(110)": {"cell": "1.12 nm², 64 atoms before the gas, 3×3 k-points and 510 eV", "whole_molecule": {"held_by": "2 bonds between its H and the face's Mo", "shortest_distances_Å": {"its H to the face's Mo": 1.88}, "its_most_stretched_bond": "H–H, by 17%", "bader_charge_of_the_bound_molecule_e": -0.17, "binding_energy_eV": {"r²SCAN+rVV10": -0.5, "rev-vdW-DF2": -0.4, "optB88-vdW": -0.35, "spread": "0.15 eV (30%)"}, "vibrations": "calculated", "desorption": {"log10_prefactor_per_second_at_400_C": 14.4, "log10_rate_constant_per_second": {"r²SCAN+rVV10": [10.2, 11.2, 11.7], "rev-vdW-DF2": [11.1, 11.9, 12.3], "optB88-vdW": [11.6, 12.3, 12.6], "spread": [1.4, 1.1, 0.9]}}}, "fastest_reaction_by_r²SCAN+rVV10_at_400_C": {"equation": "H₂ → H* + H*", "doubts": ["Some of these results are doubtful; see the notes after them."], "sort": "scission of its H–H bond", "lengths_at_its_top_Å": {"H–H, parting": 1.06}, "bader_charge_of_the_gas's_atoms_at_its_end_e": -0.98, "barrier_eV": {"r²SCAN+rVV10": 0.05, "rev-vdW-DF2": 0.07, "optB88-vdW": 0.08, "spread": "0.03 eV"}, "top_eV": {"r²SCAN+rVV10": -0.45, "rev-vdW-DF2": -0.34, "optB88-vdW": -0.27, "spread": "0.18 eV (40%)"}, "reaction_energy_eV": {"r²SCAN+rVV10": -1.62, "rev-vdW-DF2": -1.41, "optB88-vdW": -1.33, "spread": "0.29 eV (18%)"}, "vibrations": "calculated", "log10_prefactor_per_second_at_400_C": 13.0, "notes_on_the_results": {"doubts": ["By r²SCAN+rVV10 at 400 °C its H could return within a second, so its rate holds only if that H is carried off."]}}, "log10_rate_of_the_fastest_reaction_per_site_per_second": {"r²SCAN+rVV10": [6.2, 6.2, 6.1], "rev-vdW-DF2": [6.2, 6.1, 6.0], "optB88-vdW": [6.2, 6.0, 5.9], "spread": [0.0, 0.2, 0.2]}}}, "co_reactant_on_what_the_precursor_leaves_at_250_C": {"SiO₂": {"the_fragment": "It's the product of O–H* + WF₆ → O–WF₅* + HF. The fragment is taken as given. By r²SCAN+rVV10 at 250 °C and 10 Pa it forms at 10^-0.7 s⁻¹ for each site. An atom that is called the face's may be the fragment's.", "cell": "1.45 nm², 106 atoms before the gas, 1×1 k-points and 570 eV", "whole_molecule": {"held_by": "no bond or hydrogen bond, going by distances", "shortest_distances_Å": {"its H to the face's O": 2.67}, "bader_charge_of_the_bound_molecule_e": 0.0, "binding_energy_eV": {"r²SCAN+rVV10": -0.09, "rev-vdW-DF2": -0.1, "optB88-vdW": -0.14, "HSE06-D3(BJ)": -0.12, "ωB97M-V": -0.11, "spread": "0.05 eV"}, "vibrations": "calculated", "desorption": {"log10_prefactor_per_second_at_400_C": 12.4, "log10_rate_constant_per_second": {"r²SCAN+rVV10": [12.6, 12.6, 12.5], "rev-vdW-DF2": [12.5, 12.5, 12.5], "optB88-vdW": [12.1, 12.2, 12.2], "HSE06-D3(BJ)": [12.3, 12.4, 12.4], "ωB97M-V": [12.4, 12.4, 12.4], "spread": [0.5, 0.4, 0.3]}}}, "fastest_reaction_by_r²SCAN+rVV10_at_400_C": {"equation": "WF₅* + H₂ → WHF₄* + HF", "sort": "transfer of its hydrogen to the fragment's F", "lengths_at_its_top_Å": {"H–H, parting": 1.02, "H–F, forming": 1.14, "W–H, forming": 1.86}, "barrier_eV": {"r²SCAN+rVV10": 1.64, "rev-vdW-DF2": 1.7, "optB88-vdW": 1.8, "HSE06-D3(BJ)": 1.7, "ωB97M-V": 1.76, "spread": "0.16 eV (10%)"}, "top_eV": {"r²SCAN+rVV10": 1.55, "rev-vdW-DF2": 1.6, "optB88-vdW": 1.65, "HSE06-D3(BJ)": 1.58, "ωB97M-V": 1.66, "spread": "0.11 eV (7%)"}, "reaction_energy_with_the_by_product_in_the_gas_eV": {"r²SCAN+rVV10": 1.51, "rev-vdW-DF2": 1.49, "optB88-vdW": 1.54, "HSE06-D3(BJ)": 1.25, "ωB97M-V": 1.25, "spread": "0.29 eV (19%)"}, "the_same_with_the_product_settled_to_a_lower_form_which_the_rates_do_not_use_eV": {"r²SCAN+rVV10": 1.37, "rev-vdW-DF2": 1.41, "optB88-vdW": 1.46, "HSE06-D3(BJ)": 1.16, "ωB97M-V": 1.11, "spread": "0.35 eV (26%)"}, "desorption_barrier_of_the_by_product_eV": {"r²SCAN+rVV10": 0.33, "rev-vdW-DF2": 0.25, "optB88-vdW": 0.26, "HSE06-D3(BJ)": 0.2, "ωB97M-V": 0.22, "spread": "0.13 eV (39%)"}, "vibrations": "calculated", "log10_prefactor_per_second_at_400_C": 9.7}, "log10_rate_of_the_fastest_reaction_per_site_per_second": {"r²SCAN+rVV10": [-12.3, -8.8, -6.6], "rev-vdW-DF2": [-12.8, -9.2, -6.9], "optB88-vdW": [-13.3, -9.6, -7.2], "HSE06-D3(BJ)": [-12.6, -9.0, -6.8], "ωB97M-V": [-13.3, -9.6, -7.3], "spread": [1.0, 0.8, 0.7]}}}, "comparison": {"about": "These are calculated steps on ideal slabs, and no forecast of whether or where a film grows, even where the methods agree. A rule that we built on such steps called 22 of 50 published cases of selective deposition rightly (44%), where always saying “no selectivity” gets 25. What follows comes from the same states as the rates above. The precursor's uptake is how often an empty site gains it for at least a second. Where the bound molecule stays that long, every collision is assumed to count, less any that a calculated saddle before that state turns back. Otherwise it's the collisions times the chance of its likeliest reaction that leaves its central atom there. It has a range where a product can fall back or carry that atom off, or where the whole molecule, if it ignored its neighbours, would fill most sites but leaves within a second, as the further step that uses that state up takes a second or no time. Where r²SCAN+rVV10 has a by-product leave within that second, its calculated exit is the further step, and gives no range.", "log10_of_the_precursor's_uptake_on_Mo(110)_over_that_on_SiO₂": {"r²SCAN+rVV10": [4.8, 4.9, 4.8], "rev-vdW-DF2": [7.2, 6.7, "4.7 to 6.4"], "optB88-vdW": [6.3, 6.0, 4.9], "spread": [2.4, 1.8, 1.6]}, "at_400_C": "By r²SCAN+rVV10, on Mo(110) the precursor binds by 2.8 eV and stays, and is assumed to be taken up at every collision, which is an upper limit, as any barrier on its way in is left out. On Mo(110) its bound state already has a bond far longer than in the gas, and so is partly reacted. On SiO₂ the precursor is taken up by reacting (O–H* + WF₆ → O–WF₅* + HF), at about 10^-1 s⁻¹. Its calculated uptake is at least tenfold faster on Mo(110) by all 3 methods."}, "run_times": {"about": "Measured hours of all the calculations that this pair draws on, most of which other records share. A card is a GPU.", "programs": ["dft", "dft", "PET-MAD-S 1.6.0", "simple-dftd3 1.7"], "r²SCAN+rVV10": {"core_hours": 431.34}, "rev-vdW-DF2": {"core_hours": 34.43}, "optB88-vdW": {"core_hours": 34.18}, "HSE06-D3(BJ)": {"core_hours": 14.02, "card_hours": 0.02}, "ωB97M-V": {"core_hours": 41.17, "card_hours": 0.03}, "searches, and other runs": {"core_hours": 117.32, "card_hours": 0.08}}}